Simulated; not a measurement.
{"formula": "Mg2NbN3", "space_group": "C2/c", "property": "point defect", "of": {"defect": "Al on Mg's site"}, "method": {"name": "HSE06 supercell at one k-point, with the atoms held where r²SCAN left them after a search in PBEsol, and corrected for its size", "program": "VASP 6.6.1, with our DFT code for the band gap and the permittivities, and pydefect 0.10.1 for the correction"}, "notes": ["Charges from +1 to −1 were calculated, in a supercell of 72 atoms whose images lie 9.5 Å apart. There, at one mean-value k-point, away from Γ, VASP relaxed ten defect structures with PBEsol, and then, with r²SCAN, the best at each charge that the defect held. A relaxation stops, often at its first step in the second functional, once it is predicted to gain under 4 meV more in the first or 8 meV in the second, and that gain is counted. One that runs out of steps may have up to 50 meV left. The size correction (after Kumagai and Oba) uses a static permittivity of 11 to 76 by axis.", "Only the nearest neighbours are listed, so longer bonds may be left out.", "A shallow level's depth isn't the hybrid's own, since the model takes its mass and permittivity from the study in r²SCAN.", "The remaining notes are on the crystal's structure and ground state.", "The gap in r²SCAN is typically 20 to 30% too narrow, by our tests."], "caution": "Some of these results are doubtful; see the notes after them.", "values": {"host_band_gap_eV": 2.31, "stable_charges": [1, 0], "further_charges_may_be_stable": true, "transition_levels": [{"charges": "+1/0", "above_valence_band_eV": 2.29, "below_conduction_band_eV": 0.02, "kind": "shallow donor"}]}, "structure": {"cell": {"a": 9.485, "b": 6.153, "c": 5.7, "beta": 117.83}, "sites": [["Mg", "8f", 0.1649, 0.0806, 0.0772], ["Nb", "4e", 0, 0.4106, 0.25], ["N", "4e", 0, 0.0995, 0.25], ["N", "8f", 0.1563, 0.4303, 0.0736]], "relaxed_in": "r²SCAN", "starting_structure": "a calculated one from the Materials Project"}, "ground_state": {"method": "r²SCAN", "program": "our DFT code", "energy_above_hull_meV_per_atom": 0, "magnetic_order": "none"}, "notes_on_the_results": {"notes": ["VASP then ran HSE06 on two of the defect's structures and on the perfect cell, with the atoms held. Those are the states that were stable in r²SCAN or might become so, and the hybrid hasn't tested any other charge. The valence-band top is the perfect cell's highest level, moved by r²SCAN's step from its k-point to the true top, and the gap of 2.3 eV is HSE06's by our DFT code.", "As the Fermi level rises through the gap, the defect's charge goes from +1 to 0. (+1/0) is shallow: no deeper state of its electron was found, and a hydrogen-like model with a calculated band mass of 0.64 free-electron masses binds it by roughly 0.02 eV. No negative state was found to be stable in the gap.", "Counting from the valence-band top, the study from r²SCAN's energies, in the same gap, has (+1/0) shallow, about 0.02 eV from the conduction-band bottom by a hydrogen-like model.", "At a charge of +1, it has 5 N at 1.94 to 2.20 Å, where Mg had 5 N at 2.10 to 2.23 Å.", "In HSE06 some of the charge is in a band at a charge of 0, so that state is left out.", "At a charge of −1 the extra electrons spread widely from each of the search's usual starting structures that settled in PBEsol, whose conduction band lies too low. So four distorted starting structures were relaxed again at a k-point where that band lies 0.45 eV higher. None gave a settled structure with those electrons localised in the gap. A DX centre isn't ruled out.", "These further numbers aren't settled. A state at a charge of 0 isn't counted, since some of the charge is in a band. If it is counted, then by HSE06's own states, at +1 and 0, (+1/0) lies 0.16 eV below the conduction-band bottom. The energy of so spread an electron depends on the cell. At its one k-point, the perfect crystal's lowest empty level lies 0.07 eV above the conduction-band bottom, and the electron gains up to 0.15 eV by exchange with itself."], "on_the_method": {"known_error": "Twenty donors' levels were 0.13 eV from measured ones on average, but the eight deeper than 0.1 eV were 0.3 off and the worst 1.2."}}, "run_times": {"this_property": ["Our DFT code, r²SCAN single point (12 atoms, 60 k-points): 6 s on 4 vCPUs (Intel Xeon 6975P-C).", "Our DFT code, HSE06 single point with band energies (12 atoms, 60 k-points, bands at 5 k-points): 46 s on 16 vCPUs (AMD EPYC).", "Our DFT code, r²SCAN single point with band energies (12 atoms, 5×5×5 k-mesh, bands at 4 k-points): 9 s on 4 vCPUs (AMD EPYC).", "Our DFT code, r²SCAN DFPT Γ-point phonons, permittivity and Born charges with their ground state (12 atoms, 105 k-points, further k-points of its own for the field's response): 44 s on 16 vCPUs (Intel Xeon).", "pydefect, finite-size charge corrections, 10 runs: 2 to 4 s each on 4 vCPUs (AMD EPYC), summing to 30 s.", "Its runs, timed or not, include those on the perfect crystal, and the semilocal search for the defect's structures."]}}